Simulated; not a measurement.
{"formula": "Y4Al2O9", "space_group": "P2_1/c", "property": "point defect", "of": {"defect": "Mg on Al's site", "site": ["Al", "4e", 0.3459, 0.6777, 0.886]}, "method": {"name": "r²SCAN supercell at one k-point, searched from several starting structures in PBEsol, corrected for its size, and set against HSE06's band edges", "program": "VASP 6.6.1, with our DFT code for the band edges and the permittivity, and pydefect 0.10.1 for the correction", "known_error": "Twenty-four acceptors' levels were 0.26 eV from measured ones on average, and mostly too deep, and localised holes were up to 0.8 eV too deep; formation energies were 0.5 eV off for Schottky and Frenkel pairs, nearly all in halides, and a like calculation of neutral oxygen vacancies was 0.8 eV off."}, "notes": ["The remaining notes are on the crystal's structure and ground state.", "The gap in r²SCAN is typically 20 to 30% too narrow, by our tests."], "caution": "Some of these results are doubtful; see the notes after them.", "structure": {"cell": {"a": 7.373, "b": 10.47, "c": 11.136, "beta": 108.53}, "sites": [["Y", "4e", 0.0232, 0.0956, 0.3064], ["Y", "4e", 0.1624, 0.621, 0.5845], ["Y", "4e", 0.3394, 0.1272, 0.9382], ["Y", "4e", 0.476, 0.6098, 0.2146], ["Al", "4e", 0.217, 0.1798, 0.6277], ["Al", "4e", 0.3459, 0.6777, 0.886], ["O", "4e", 0.0738, 0.2349, 0.4807], ["O", "4e", 0.0777, 0.506, 0.3932], ["O", "4e", 0.2115, 0.0171, 0.653], ["O", "4e", 0.2107, 0.7366, 0.2526], ["O", "4e", 0.2309, 0.2387, 0.2687], ["O", "4e", 0.304, 0.5185, 0.8389], ["O", "4e", 0.3628, 0.731, 0.0378], ["O", "4e", 0.4334, 0.2391, 0.6163], ["O", "4e", 0.436, 0.5074, 0.608]], "relaxed_in": "r²SCAN", "starting_structure": "a measured one from the Crystallography Open Database"}, "values": {"host_band_gap_eV": 6.04, "stable_charges": [1, 0, -1], "transition_levels": [{"charges": "+1/0", "above_valence_band_eV": null, "below_conduction_band_eV": null}, {"charges": "0/-1", "above_valence_band_eV": 1.53, "below_conduction_band_eV": 4.51, "kind": "hole localised at the defect"}], "formation_energy_with_fermi_level_at_valence_band_top_eV": {"+1": 1.25, "0": 1.93, "-1": 3.45}, "formation_energy_with_fermi_level_in_mid_gap_eV": 0.44, "growth_for_these_energies": {"favours_the_defect": "most", "chemical_potentials_from_elements_at_0_K_eV": {"Mg": -4.85, "Al": -6.86}, "in_equilibrium_with": ["the phases into which the crystal would decompose, in its place", "O₂ gas at 1000 K and 1 bar", "solid Y₂O₃ from the Materials Project", "solid YAlO₃ from the Materials Project", "solid MgO from the Materials Project"]}, "unpaired_electrons": {"+1": 0, "0": 1, "-1": 0}, "capture_of_a_carrier": {"charge_before": 0, "captures": "electron", "zero_phonon_line_eV": 4.51, "relaxation_energy_eV": 1.52, "mean_phonon_energy_meV": 59, "huang_rhys_factor": 25.7, "classical_barrier_to_nonradiative_capture_eV": 1.47, "emission_peak_if_radiative_eV": 2.99, "emission_width_at_300_K_eV": 0.78}}, "ground_state": {"method": "r²SCAN", "program": "our DFT code", "energy_above_hull_meV_per_atom": 20, "magnetic_order": "none"}, "notes_on_the_results": {"notes": ["Charges from +3 to −1 were calculated, in a supercell of 120 atoms whose images lie 11.2 Å apart. There, at one mean-value k-point, away from Γ, VASP relaxed 17 defect structures with PBEsol, and then, with r²SCAN, the best at each charge that the defect held. A relaxation stops, often at its first step in the second functional, once it is predicted to gain under 4 meV more in the first or 8 meV in the second, and that gain is counted. One that runs out of steps may have up to 50 meV left. The size correction (after Kumagai and Oba) uses a static permittivity of 11.9 to 15.7 by axis. Of two sites it is on the one that is lowest at a charge of −1, by 0.15 eV in PBEsol. Its other charges were started only there, and on another site its levels may differ.", "Aligned by the mean electrostatic potential, HSE06's valence-band top lies 0.78 eV below r²SCAN's, and its conduction-band bottom 0.23 eV above r²SCAN's, whose gap is 5.03 eV with the supercell's settings. Unless it is said below, a deep level stays put while those edges move, so its depth changes by that edge's shift.", "The level (+1/0) isn't settled, since if the localised hole comes out too deep, it comes out too near the valence band. The crossing (+1/−1) doesn't depend on that, and lies 1.10 eV above the valence-band top. At the level (0/−1) the hole is localised on a pair of O that were 2.65 Å apart. Its energy is taken from the orbital that it empties, in the distorted cell with that orbital filled, since r²SCAN would spread it out, and moves with the valence-band top from r²SCAN to HSE06.", "At a charge of −1, it has 4 O at 1.90 Å, where Al had 4 O at 1.75 Å. At a charge of +1, it has 4 O at 1.83 to 1.93 Å, where Al had 4 O at 1.75 Å, and lies 0.4 Å off the site, and one O atom has moved 1.5 Å off its site, and two O have formed a bond of 1.55 Å. At a charge of 0 the defect has the localised hole. It is shared by two O, which close from 2.65 to 2.32 Å and hold 54% and 24% of its orbital.", "These energies put the crystal 20 meV per atom above its competing phases of other formulas, which is within the functional's error, so it is taken as level with them, which narrows the chemical potentials' range or fixes them.", "At a charge of 0 the defect can capture an electron from the conduction-band bottom, which frees 4.51 eV. The atoms then move, by 3.3 amu^½ Å in mass-weighted distance, and give 1.52 eV to phonons, so the emission peaks at 2.99 eV. Of that relaxation, 0.36 eV is the correction for the cell's size, mostly for the ions' polarisation beyond it. The motion and its forces are only those within the cell. By the forces that set off that motion, the phonons' mean energy is 59 meV, and so the Huang–Rhys factor is 26. That makes the band 0.70 eV wide at half its height in the cold, and 0.78 eV at 300 K. The two states' parabolas cross 1.5 eV up, which is the classical barrier to capture without light. Any error in HSE06's gap passes into these energies. Stiff modes rule the phonons' mean energy, so the Huang–Rhys factor is a lower bound. The electron is taken from its band's edge, though by this method it first traps itself in this crystal, by perhaps 0.40 eV, which would lower the zero-phonon line by as much. In our tests in GaN, this method's emission peaks were 0.15 to 0.9 eV too low.", "By this method a hole also traps itself in the perfect crystal, by 0.98 eV, so no more than the rest of its depth binds it to the defect.", "These numbers aren't settled, and are only for information. Counted from the valence-band top, the runs put the level (+1/0) at 0.68 eV.", "O₂ is taken as no richer than at 1000 K and 1 bar, and all else is at 0 K. With the Fermi level less than 2.58 eV below the conduction-band bottom its energy is below zero, so it would form until it had pushed the Fermi level back.", "The charge 0 may not be stable, since its hole moves with a band edge that may lie far beyond HSE06's. This Mg has no valence electron left to give once the defect's charge is −1, so at +1 the further holes are on the host's atoms. Only the nearest neighbours are listed, so longer bonds may be left out. HSE06 often makes so wide a gap too narrow, by a few tenths of an eV or, in the widest, by over 2 eV, so levels may lie further from one edge or both than is given, and one just inside the true gap may be missed. The edges' error also passes into the formation energies of charged states, and of those with a shallow or localised carrier."]}, "run_times": {"this_property": ["Our DFT code, r²SCAN single point (60 atoms, 12 k-points): 19 s on 4 vCPUs (AMD EPYC 9R45).", "Our DFT code, HSE06 single point with band energies (60 atoms, 6 k-points, bands at 1 k-point): 3.1 min on 32 vCPUs (AMD EPYC).", "Our DFT code, r²SCAN single point with band energies (60 atoms, 24 k-points, bands at 4 k-points): 19 s on 16 vCPUs (AMD EPYC).", "Our DFT code, r²SCAN DFPT Γ-point phonons, permittivity and Born charges with their ground state (60 atoms, 12 k-points, further k-points of its own for the field's response): 4.7 min on 16 vCPUs (AMD EPYC).", "pydefect, finite-size charge corrections, 26 runs: 2 to 5 s each on 4 vCPUs, summing to 66 s.", "Its runs, timed or not, include those on the perfect crystal, and any on an element, but not those behind its hull of competing phases."]}}